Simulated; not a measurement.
{"formula": "Cs2Ag2PaTe4", "space_group": "C222", "property": "effective masses", "method": {"name": "r²SCAN+rVV10 without spin–orbit coupling or phonons, as the bare bands' conductivity masses, averaged over each edge's carriers at 300 K", "program": "The DFT code and BoltzTraP2 26.3.1"}, "notes": ["A carrier's mass is the harmonic mean over directions.", "The distance to the next band is the least at one k-point, among the states within 0.1 eV of the edge.", "The moments are held in their order, which a real crystal may have lost at 300 K. Another order, even of nearly the same energy, can halve or double a heavy mass.", "Values are capped at 50 mₑ. A heavier mass is only rough, and the interpolation's noise can make it far too light.", "In reality an actinide's 5f bands are much changed by spin–orbit coupling and by correlation, which are left out, so the figures for any edge that is made of them are only a rough guide.", "The remaining notes are on the crystal's structure and ground state.", "Few compounds of Pa have been made, so a missing competing phase is likelier than usual.", "A partly filled 5f shell has several states in r²SCAN, and a calculation can end in one that is up to 0.1 eV per atom above the lowest, with another gap and another ranking of the magnetic orders.", "With moments on an open 5f shell, the gap in r²SCAN+rVV10 was typically one to two thirds of HSE06's in our tests, both without spin–orbit coupling, which may narrow them.", "With spin–orbit coupling a gap in r²SCAN+rVV10 is usually too narrow, so it needn't be nearer the real one than the gap without.", "r²SCAN+rVV10 can choose the wrong magnetic order, or give one to a crystal that really has none."], "caution": "Some of these results are doubtful; see the notes after them.", "values": {"electron_mass_mₑ": 33, "electron_masses_by_direction_mₑ": {"along a": 13, "along c": "over 50", "along b": "over 50"}, "electron_density_of_states_mass_mₑ": 17, "effective_density_of_conduction_states_at_300_K_per_cm3": 1.7e+21, "distance_to_the_next_conduction_band_of_its_spin_eV": 0.0, "hole_mass_mₑ": "over 50", "hole_masses_by_direction_mₑ": {"along a": 31, "along c": "over 50", "along b": "over 50"}, "hole_density_of_states_mass_mₑ": 17, "effective_density_of_valence_states_at_300_K_per_cm3": 1.7e+21, "distance_to_the_next_valence_band_of_its_spin_eV": 0.41}, "structure": {"cell": {"a": 6.707, "b": 15.269, "c": 6.711}, "sites": [["Cs", "4k", 0.25, 0.25, 0.258], ["Ag", "2a", 0, 0, 0], ["Ag", "2c", 0.5, 0, 0.5], ["Pa", "2b", 0, 0.5, 0], ["Te", "8l", 0.2439, 0.1066, 0.7447]], "relaxed_in": "r²SCAN+rVV10", "starting_structure": "a calculated one, made by putting other elements into a structure from the Materials Project or the Crystallography Open Database and relaxing it with the learned potential PET-OMat"}, "ground_state": {"method": "r²SCAN+rVV10", "program": "dft", "energy_above_hull_meV_per_atom": 132, "magnetic_order": "antiferromagnetic", "kind_of_order_is_decided_in_this_method": false}, "notes_on_the_results": {"notes": ["Electrons: 13.0 mₑ along a, 82 along c and 380 along b, with a harmonic mean of 32.6. Their density-of-states mass, with all bands and valleys, is 16.7 mₑ. At the edge's own wavevector, the next band of its spin lies 0.09 eV higher. Among the states within 0.1 eV of the edge, that vertical distance falls to zero.", "Holes: 31.2 mₑ along a, 200 along c and 660 along b, with a harmonic mean of 78. Their density-of-states mass, with all bands and valleys, is 16.6 mₑ. At the edge's own wavevector, the next band of its spin lies 0.73 eV lower. Among the states within 0.1 eV of the edge, that vertical distance falls to about 0.41 eV.", "The gap of these bands, 0.90 eV, is well under HSE06's, 2.41, so their edges may be other states than the real ones, or have other shapes.", "The magnetic cell is twice as large as the crystal's primitive cell. That folds the bands, so the next band can be the same one, brought from another wavevector.", "The interpolation failed our checks on a uniform k-mesh of 81 points, so these masses are from one of 288, with any finer points near the band edges.", "The remaining notes are on the crystal's structure and ground state.", "The crystal lies 132 meV per atom above another structure of this formula, one from Alexandria in space group C2/m.", "The ground state's moments on protactinium are the spins alone, without the orbital moments that spin–orbit coupling brings. The real moments on protactinium, and their order, may be quite different, or they may vanish.", "The magnetic order is undecided, since the lowest states are too close to rank with confidence.", "The gap depends on the order: in r²SCAN+rVV10 and on the same k-points, another state, with a net moment of 1.0 μB per formula unit, has a gap that is 0.05 eV narrower.", "The ground state's band edges weren't searched for again with spin–orbit coupling, so its gap with that may be too wide."], "on_the_method": {"known_error": "We have no test on magnets or on bands as narrow as its electrons' and holes', whose masses depend strongly on the functional, and whose real carriers often hop as small polarons."}}, "run_times": {"this_property": ["r²SCAN+rVV10 single point with band energies, 9 runs (18 atoms, 72 k-points, spin-polarised): from 39 s (bands at 1 k-point) to 13 min (bands at 320 k-points) on 16 vCPUs (Intel Xeon), summing to 46 min.", "BoltzTraP2, band interpolation and Boltzmann transport, 2 runs (18 atoms, 10 bands): 3 s (62 irreducible k-points) and 4 s (132 irreducible k-points) on 4 vCPUs.", "Together these used 12 vCPU-hours."]}}